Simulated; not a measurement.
{"step": "Al(CH3CH(CH2)CH3)2* + CuCl* → Al(CH3CH(CH2)CH3)2Cl* + Cu*", "abbreviations": {"CH3CH(CH2)CH3": "isobutyl, C4H9"}, "face": "θ-CuAl₂(001)", "about": "Part of a network of reactions for the thermal atomic layer deposition of CuAl2 on itself. The slab was cut from the crystal at rev-vdW-DF2's lattice (a = 6.044, c = 4.870 Å), and is 7.1 Å thick, with its lowest 55% of atoms held and Al outermost. In rev-vdW-DF2 it had the lowest surface energy of 29 endings of 9 low-index faces that aren't polar, each in its smallest cell, at chemical potentials midway between those of the film's equilibria with its two neighbouring solids. In rev-vdW-DF2's tests of this slab with Cl, CO and an adatom, a finer k-mesh than the energies' moved an energy of adsorption by up to 0.07 eV (5.8%), a wider cell (where the site was the same) by 0.02 eV (1.8%), and more held layers by 0.10 eV (8.0%), where the percentages are of those energies' mean size. The film is taken to be this form of the crystal, though it may grow in another, or be amorphous.", "method": "Plane-wave PAW DFT in our DFT code. rev-vdW-DF2 made the structures and vibrations, from starts that learned potentials proposed, and r²SCAN+rVV10, optB88-vdW and RPBE are single points on those structures. optB88-vdW is close kin to rev-vdW-DF2, so their agreement shows little, and RPBE has no dispersion, so it binds large fragments too weakly. A star marks what is adsorbed. Each fragment is alone in its cell on a clean face, where a film that grows is crowded and rough. Energies are electronic, with no zero-point energy unless they say so. The slab is Al80Cu30, with its lowest 60 atoms held, in a cell of 1.83 nm² by 27.5 Å, with a dipole correction. Its k-mesh is 2×2 shifted for structures and 3×3 for energies, which are extrapolated from a Gaussian smearing of 0.2 eV. Each energy had a search for lower electronic states. rev-vdW-DF2's also tested for a magnet, and the other methods have spin only where it found one. Wavenumbers are with the slab held still, so by the reduced mass the stretch of a bond to one of its atoms is too low, by up to about half where that atom is much the lighter. Reactants and products are each at their lowest found, and apart, from runs that aren't among those timed here. For a metal complex that any cycle doses, a whole silane, H2, O2, O3 and N2O, that is only among the forms in which it lands from the gas. Atoms count as bonded within 1.22 times the sum of their covalent radii plus 0.1 Å, and hollows of different stacking aren't told apart.", "search": "The learned potential PET-MAD began 18 scans and 40 guesses with the bonds half made, and refined the lowest, which it also tried at 24 other places. Another learned potential climbed from 32 copies of the lowest tops. DFT tried 2 of the lowest paths, and a lower one may exist. Moves between sites and conformers are taken to be faster than the step. One calculator jumped between all these structures, which is the likely cause of any warning on its trajectory's energy.", "known_errors": ["Against 15 barriers of small molecules on Ru, Rh, Ir and NiAl, derived from measurements (three are those of functionals that match molecular beams, one of them RPBE), the mean absolute error was 0.41 eV (46% of the mean size) in rev-vdW-DF2, 0.50 (55%) in r²SCAN+rVV10, 0.35 (39%) in optB88-vdW and 0.16 (18%) in RPBE. On average rev-vdW-DF2 put the 7 from the gas 0.56 eV (77%) too low, the 5 splittings on the surface 0.29 eV (31%) too low and the 3 recombinations 0.28 eV (22%) too high. In rev-vdW-DF2, 29 differences between them of over 0.2 eV (0.87 on average) were 58% off, and 86% had the right sign. So rev-vdW-DF2 missed our pass mark (0.2 eV and 25%, with differences under 50% off and 85% right in sign). RPBE met it. Trends between faces are barely tested. No measured case had a halogen, a precursor or a large ligand, or was on Mo or a silicide.", "In all 26 whole reactions that were checked against tabulated enthalpies (of metal halides, carbonyls and RuO₄), all four methods put the way from the gaseous precursor to the film too far uphill, by a mean 1.6 to 1.9 eV a molecule (47% to 57% of the mean size). Their spread doesn't show this error, and how it's shared among the steps is unknown.", "A random 162 steps were searched again on PET-MAD alone, about three times as hard and from another seed. In rev-vdW-DF2 its top was over 0.1 eV lower (about 14% of a typical barrier) in 24, and that much higher in 11. Only 10 of the lower ones were converged saddles that lead to the products, and those were at most 0.5 eV lower.", "As a test of the program alone, VASP made r²SCAN+rVV10 single points on the same structures for 1099 steps of smaller fragments without spin. Its barriers differed from our DFT code's by a mean 0.004 eV (0.6% of their mean size), and by at most 0.03."], "outcome": "The top is a saddle that was converged on DFT's forces, with a negative curvature along its mode. DFT relaxations from its two sides gave the structures before and after it. Those could stop at 0.05 eV/Å, so either may be a shelf and no true minimum.", "top_above_the_reactants_eV": {"r²SCAN+rVV10": 0.33, "optB88-vdW": 0.46, "RPBE": 0.71}, "reaction_energy_eV": {"rev-vdW-DF2": -0.27, "r²SCAN+rVV10": -0.49, "optB88-vdW": -0.29, "RPBE": -0.07, "range": "0.42 eV, 150% of their mean size (0.22 eV without RPBE)", "signs": "agree"}, "rates": {"about": "By transition-state theory, at kT/h over the highest in free energy of the top and the two sides, with no tunnelling, diffusion or count of equivalent paths. Where two fragments meet, a constant is per site, and is to be multiplied by both coverages. The adsorbate's atoms vibrate harmonically on a rigid slab, with imaginary modes and those under 50 cm⁻¹ raised to that, which understates the entropy of what is loosely bound.", "°C": [200, 300, 400], "forward": {"rev-vdW-DF2_zero_point_change_to_the_top_eV": 0.01, "rev-vdW-DF2_prefactor_over_the_top_at_300_°C_per_s": "4.9e+11", "log10_rate_constant_per_s": {"rev-vdW-DF2": [6.4, 7.4, 8.0], "r²SCAN+rVV10": [8.0, 8.6, 9.1], "optB88-vdW": [6.6, 7.5, 8.1], "RPBE": [3.9, 5.3, 6.2], "range": [4.1, 3.3, 2.9], "range_without_RPBE": [1.6, 1.2, 1.1]}}, "backward": {"rev-vdW-DF2_zero_point_change_to_the_top_eV": -0.01, "rev-vdW-DF2_prefactor_over_the_top_at_300_°C_per_s": "2.2e+12", "log10_rate_constant_per_s": {"rev-vdW-DF2": [4.5, 5.9, 6.8], "r²SCAN+rVV10": [3.7, 5.2, 6.3], "optB88-vdW": [4.5, 5.9, 6.8], "RPBE": [4.1, 5.6, 6.6], "range": [0.8, 0.7, 0.5], "range_without_RPBE": [0.8, 0.7, 0.5]}}}, "in_rev-vdW-DF2": {"apart": {"Al(CH3CH(CH2)CH3)2*": "Al to 2 Al", "CuCl*": "Cu to 4 Al and 1 Cu; Cl to 1 Al", "Al(CH3CH(CH2)CH3)2Cl*": "Al to 2 Al; Cl to 1 Al", "Cu*": "Cu to 4 Al and 2 Cu"}, "along_the_path": {"before": {"eV_against_the_top_on_the_structures_mesh": -0.04, "parting_Cu28–Cl29_Å": 2.38, "forming_Al1–Cl29_Å": 3.78, "bonded": "Al to 3 Al; Cu to 4 Al and 2 Cu; Cl to 1 Al"}, "top": {"eV_against_the_top_on_the_structures_mesh": 0.0, "parting_Cu28–Cl29_Å": 2.84, "forming_Al1–Cl29_Å": 3.58, "bonded": "Al to 3 Al; Cu to 4 Al and 2 Cu; Cl to 1 Al"}, "after": {"eV_against_the_top_on_the_structures_mesh": -0.73, "parting_Cu28–Cl29_Å": 4.03, "forming_Al1–Cl29_Å": 2.36, "bonded": "Al to 2 Al; Cu to 4 Al and 2 Cu; Cl to 1 Al"}}, "at_the_top": {"bonds_to_the_slab_Å": {"Al1–Al(s)": [2.75, 2.86, 2.9], "Cu28–Al(s)": [2.32, 2.33, 2.39, 2.58], "Cu28–Cu(s)": [2.59, 2.6], "Cl29–Al(s)": [2.26]}, "own_bonds_Å": {"Al1–C2": 2.03, "C2–C5": 1.54, "C5–C7": 1.53, "C5–C11": 1.53, "Al1–C15": 2.04, "C15–C18": 1.54, "C18–C20": 1.53, "C18–C24": 1.53, "Al1–Cu28": 2.7}, "bader_charge_e": "not given, as its basins were doubtful", "work_function_eV": {"clean": 4.06, "with_it": 4.18}, "d_band_centre_of_the_bonded_atoms_when_clean_eV": -3.82, "largest_move_of_a_slab_atom_Å": 0.8, "wavenumbers_cm-1": "34 38 45 47 60 66 79 81 91 95 104 109 128 137 186 193 206 209 244 250 257 284 291 327 335 371 374 431 465 505 546 577 660 782 786 897 901 935 937 942 943 985 998 1012 1014 1143 1145 1161 1168 1177 1180 1283 1287 1309 1315 1328 1342 1357 1360 1376 1378 1417 1425 1428 1439 1445 1446 1453 1454 2855 2863 2870 2879 2882 2901 2912 2917 2935 2940 2944 2974 2981 2985 2986 2998 3004 3008", "structure_Å": "Al1 0.00 0.00 2.32; C2 -1.62 0.28 3.52; H3 -2.57 0.00 3.01; H4 -1.48 -0.51 4.27; C5 -1.83 1.63 4.23; H6 -2.58 1.47 5.03; C7 -0.56 2.17 4.88; H8 -0.77 3.08 5.46; H9 -0.10 1.43 5.56; H10 0.19 2.44 4.12; C11 -2.41 2.69 3.29; H12 -3.37 2.35 2.84; H13 -2.60 3.64 3.81; H14 -1.71 2.89 2.46; C15 1.77 -0.26 3.32; H16 2.63 -0.15 2.64; H17 1.76 0.68 3.90; C18 2.05 -1.43 4.29; H19 2.96 -1.16 4.86; C20 2.37 -2.74 3.55; H21 2.60 -3.55 4.26; H22 1.52 -3.06 2.93; H23 3.25 -2.61 2.90; C24 0.93 -1.67 5.30; H25 0.03 -2.06 4.81; H26 0.66 -0.74 5.83; H27 1.24 -2.41 6.06; Cu28 -0.60 -1.69 0.30; Cl29 -1.30 -3.33 2.51; Al(s) 0.54 1.82 0.33; Al(s) -2.10 0.09 0.32; Al(s) 1.67 -1.20 0.33; Al(s) -0.71 -1.99 -2.26; Cu(s) 0.97 -3.39 -0.87; Cu(s) -2.89 -2.09 -0.87; Al(s) -1.38 -3.95 0.34"}}, "notes": ["Whatever has over nine atoms other than H is in a wider cell than the rest. Each energy is taken against its own cell's clean slab."], "doubts": ["Some of these results are doubtful; see the notes after them."], "notes_on_the_results": {"doubts": ["Cu* moves distant atoms of the slab by up to 0.63 Å, so its energy may include a change of the face itself.", "On a rigid slab the saddle has no imaginary mode, so its lowest one is left out of the rates.", "The top moves an atom of the slab by 0.8 Å, so it doesn't simply lie on the face as that was cut."]}, "run_times": ["a search for a fragment's poses with the learned potential PET-MAD (137 atoms): 1,227 s on 16 vCPUs (AMD EPYC).", "a search for a step's saddles with the learned potential PET-MAD (139 atoms): 3,640 s on 16 vCPUs (AMD EPYC).", "rev-vdW-DF2 search for a saddle and its ends in our DFT code, with the learned potential PET-MAD choosing the steps, 2 runs (139 atoms): 281 to 1,951 s each on 16 vCPUs (AMD EPYC).", "rev-vdW-DF2 relaxation of a slab in our DFT code (110 atoms): 31 s on 16 vCPUs (AMD EPYC).", "rev-vdW-DF2 single point on a slab in our DFT code, with a search for lower electronic states, 3 runs (110 to 139 atoms): 26 to 541 s each on 16 vCPUs (AMD EPYC, Intel Xeon).", "r²SCAN+rVV10 single point on a slab in our DFT code, with a search for lower electronic states, 2 runs (110 to 139 atoms): 165 to 355 s each on 16 vCPUs (AMD EPYC, Intel Xeon).", "optB88-vdW single point on a slab in our DFT code, with a search for lower electronic states, 2 runs (110 to 139 atoms): 61 to 149 s each on 16 vCPUs (AMD EPYC).", "RPBE single point on a slab in our DFT code, with a search for lower electronic states, 2 runs (110 to 139 atoms): 47 to 71 s each on 16 vCPUs (AMD EPYC).", "searches for saddles and their ends with a learned potential, and not DFT (139 atoms): 32 s on one shared H100.", "rev-vdW-DF2 force constants of an adsorbate by finite differences in our DFT code, 5 runs (139 atoms): 772 to 1,266 s each on 16 vCPUs (AMD EPYC, Intel Xeon)."]}